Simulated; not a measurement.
{"formula": "BaZn2Sn2", "space_group": "P4/nmm", "property": "pair of antisites", "of": {"defect": "Sn and Zn on each other's sites", "charge": 0}, "method": {"name": "r²SCAN supercell, relaxed in a fixed cell", "program": "dft", "known_error": "It wasn't checked against measurement; in our tests larger cells changed it by up to 0.52 eV, and may change it by more where the two atoms aren't neighbours or leave their sites."}, "notes": ["Two nearby atoms of unlike elements, from among Ba, Sn and Zn, were exchanged in a supercell of 50 atoms that repeats every 10.7 Å, and all atoms were relaxed in the fixed cell.", "An element's sites are numbered in the order in which the structure lists them.", "The values leave out spin–orbit coupling."], "structure": {"origin_choice": 2, "cell": {"a": 4.765, "c": 11.27}, "sites": [["Ba", "2c", 0.25, 0.25, 0.2421], ["Zn", "2a", 0.75, 0.25, 0], ["Zn", "2c", 0.25, 0.25, 0.6346], ["Sn", "2b", 0.75, 0.25, 0.5], ["Sn", "2c", 0.25, 0.25, 0.8723]], "relaxed_in": "r²SCAN", "starting_structure": "a measured one from the Crystallography Open Database"}, "values": {"energy_to_exchange_two_nearby_atoms_eV": 0.66}, "ground_state": {"method": "r²SCAN", "program": "dft", "energy_above_hull_meV_per_atom": 0, "magnetic_order": "none"}, "notes_on_the_results": {"notes": ["The cheapest pair that stays exchanged is Sn1–Zn2 (2.82 Å), whose exchange takes 0.66 eV.", "The mean distance to the atoms that were nearest to each site goes from 2.82 to 2.70 Å with Zn on Sn1's site (1 Sn and 3 Zn, which end at 2.63 to 2.83 Å) and from 2.80 to 2.94 Å with Sn on Zn2's site (1 Zn and 4 Sn, which end at 2.83 to 3.06 Å).", "A learned potential (PET-OMat) gave DFT its first guesses, and found no other low minimum by pushing the atoms around this pair, leaving aside any in which it goes back. Also relaxed: Sn1–Zn1 (5.63 Å), 0.22 eV higher; Sn2–Zn1 (2.78 Å), 0.24 eV higher; Sn2–Zn2 (2.68 Å), 0.27 eV higher; Ba–Zn1 (5.99 Å) from its first guess, 3.15 eV higher; Ba–Zn1 (5.99 Å) from a pushed guess, 3.19 eV higher; Ba–Sn2 (3.61 Å), 4.54 eV higher. Part of that comparison is only on the relaxation's coarser k-points. Ba–Zn1 (3.62 Å) and Ba–Zn2 (3.65 Å) don't count, since on relaxing one of the two atoms goes back to its own site. Further pairs were relaxed only with that potential, which puts Ba–Sn1 (3.76 Å) and Ba–Sn2 (4.17 Å) higher, though it can misrank them, but can't rule out Ba–Zn2 (4.42 Å)."]}, "run_times": {"this_property": ["The learned potential PET-OMat, relaxations of a supercell with an antisite pair, 2 runs (50 atoms): 51 s (3 defect positions) and 72 s (8 defect positions) on 16 vCPUs (AMD EPYC).", "r²SCAN relaxation in a fixed cell, 11 runs (50 atoms, 18 k-points): from 63 s (4 steps) to 3.4 min (21 steps) on 16 vCPUs (AMD EPYC), summing to 20 min.", "r²SCAN single point, 7 runs: from 47 s (10 atoms, 600 k-points) to 5.9 min (50 atoms, 120 k-points) on 16 vCPUs (AMD EPYC), summing to 26 min.", "r²SCAN single point (10 atoms, 90 k-points): 15 s on 4 vCPUs (AMD EPYC).", "Together these used 13 vCPU-hours.", "Its runs, timed or not, include those on the perfect crystal."]}}